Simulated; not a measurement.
{"property": "formation energy and charge levels of a defect in a 2D semiconductor or insulator", "host": "monolayer HfSe₂ (1T)", "formula": "HfSe2", "defect": "Te on a site of Se", "symbol": "Te_Se", "series": ["Atoms on a site of Se, in monolayer HfSe₂, with what is put in changing", "Monolayers with Te on the site of an anion, with the host changing"], "method": "Plane-wave PAW DFT in our DFT code, on a free-standing monolayer that repeats only in its plane, with no symmetry and no vibrations. r²SCAN+rVV10 made 57 rough relaxations in a cell of 36 sites at one k-point, from different sites, remade bonds, random moves and net spins, and from the lowest neutral shapes among 120 relaxations in the learned potential PET-MAD and in another. r²SCAN+rVV10 relaxed the lowest few at each charge in the main cell of 108 sites at Γ, and HSE06, which has no dispersion here, relaxed the lowest few of those, and each charge's shape at the next. r²SCAN+rVV10 also tried HSE06's lowest. rev-vdW-DF2 relaxed only r²SCAN+rVV10's lowest, or failing that HSE06's. Each of these three functionals has its own lattice, which is held. Forces were brought under 0.025 eV/Å. The charges from −2 to +2 were tried. The screened hybrid is a single point on HSE06's structure. It is r²SCAN with a share of exact exchange that follows the sheet's calculated screening, from 8% at short range to 100% at long range. Spin–orbit coupling is only in the values that name it, which are single points with any moment along the normal. Each listed charge's lowest state in the main cell was tested by our DFT code's search for lower electronic states. A charged cell is corrected to a lone defect by our own form of the dielectric-slab correction (after Komsa and others, Phys. Rev. X 4, 031044), with r²SCAN+rVV10's static polarisabilities and the far atoms' potentials.", "lab_check_and_known_error": "This kind missed its lab check for levels, sites and ionisation energies, and passed it for the type of doping. The levels were measured by tunnelling in Mo and W dichalcogenides on substrates, while these sheets are free, and are themselves uncertain by 0.1 to 0.35 eV. With spin–orbit shifts added, HSE06's one-electron levels missed 21 measured depths by 0.30 eV on average (14% of the gap, against a mark of 10%), mostly by being shallower, and ordered 87% of clearly different pairs rightly. Its charge transition levels missed 12 by 0.29 eV (15%), the screened hybrid's by 0.27 (14%), and both ordered only 55% rightly. HSE06 had the measured type of doping in 24 of 26 cases, and the site, shape or spin in 10 of 14, some of them measured on thicker crystals, and two hosts' ionisation energies missed by 3% on average. Before doubtful measurements were set aside those were 25 of 29, 10 of 15 and, for three hosts, 6%. No formation energy was checked against a measurement. In r²SCAN+rVV10, and mostly in Mo and W dichalcogenides, a cell about twice as large moved formation energies and levels by 0.02 eV on average (under 1% of the mean energy or gap), though a shallow carrier's can move by 0.2. In that functional VASP repeated 49 formation energies to 0.02 eV on average (0.7% of their mean size), and 99 levels to under 0.01 eV (0.3% of the gap). In 59 cases from across this kind, a search with three times the starts found an HSE06 state that was over 0.1 eV lower (4% of a typical gap) at 10 of 195 charges, by up to 0.85 eV, though at none in a Mo or W dichalcogenide.", "definitions": "A defect counts as named while its guests stay near their sites and no other atom leaves its own by most of a bond. Other defects of the same atoms, such as swaps, weren't searched in full. Charge transition levels are thermodynamic, between the lowest shapes and spins found at each charge, and include the weakly screened energy of charging a sheet in vacuum. Of the band gaps, only the screened hybrid's and G₀W₀'s have that energy too, so a level just beyond another method's edge (a negative depth) can be inside a free sheet's gap. The screened hybrid's depths can be a few tenths of an eV too large, as its gap is mostly wider than G₀W₀'s and lacks spin–orbit coupling. A substrate or a dielectric would narrow the gap, and make donors and acceptors shallower. A carrier spreads over the cell if its mean weight on the outer half of the atoms is over 60% of that on all. A charge that is only such a carrier isn't counted, and a method that doesn't hold a charge has no value for its levels. A defect that is positive at mid-gap acts as a donor, and one that is negative as an acceptor, while a neutral one may still be a deep trap. There two charges are given where a level lies within 0.1 eV, and a neutral defect's spread carrier counts as given up. The screening length is 2π times the in-plane polarisability. One-electron levels are Kohn–Sham eigenvalues above that method's valence band, aligned by the far atoms with no charge correction. They're among the ten bands on either side of the last filled one, less those that spread over the cell. Without spin or spin–orbit coupling each holds two electrons. HSE06's solid reservoirs have r²SCAN+rVV10's cells, which are scaled to its own minimum unless they hold layers, chains or molecules. In a limit that is rich in one of the host's elements, the monolayer sets the other's, and no further compound is considered. A method in which the monolayer is unstable against its elements has no such limits. Heights count from the bent sheet, and nearest atoms are in Å from the defect's middle, with z along the normal. Moments are Hirshfeld's. A small v is a vacancy.", "notes": ["At the charge +2, r²SCAN+rVV10 didn't hold a further hole at the defect.", "At the charge +1, HSE06 didn't hold a further hole at the defect.", "At the charge -1, HSE06 didn't hold a further electron at the defect.", "At the charge -2, r²SCAN+rVV10 didn't hold a further electron at the defect."], "host_values": {"lattice_constants_Å": {"HSE06": [3.771], "r²SCAN+rVV10": [3.755], "rev-vdW-DF2": [3.75]}, "bonds_in_HSE06_Å": {"Hf–Se": [2.68]}, "band_gap_eV": {"HSE06": 1.36, "screened hybrid": 2.06, "r²SCAN+rVV10": 0.95, "rev-vdW-DF2": 0.57, "r²SCAN+rVV10 with spin–orbit coupling": 0.78, "G₀W₀ from r²SCAN, on HSE06's structure": 2.03}, "valence_band_from_the_vacuum_eV": {"HSE06": -6.14, "screened hybrid": -6.49, "r²SCAN+rVV10": -5.9, "rev-vdW-DF2": -5.69, "r²SCAN+rVV10 with spin–orbit coupling": -5.71}, "static_screening_length_in_r²SCAN+rVV10_Å": 133.8, "formation_energy_eV_per_formula_unit": {"HSE06": -4.65, "r²SCAN+rVV10": -4.4, "rev-vdW-DF2": -3.82}}, "formation_energy_when_neutral_eV": {"from solid Te (P3_121) and solid Se (P3_121)": {"HSE06": 0.85, "r²SCAN+rVV10": 0.91, "rev-vdW-DF2": 0.84}, "on the two limits": "They are lower bounds, since a guest's own compounds with the host's elements may form first, which can raise them by several eV.", "Hf-rich, with Te from solid Te (P3_121)": {"HSE06": -1.47, "r²SCAN+rVV10": -1.29, "rev-vdW-DF2": -1.07}, "Se-rich, with Te from solid Te (P3_121)": {"HSE06": 0.85, "r²SCAN+rVV10": 0.91, "rev-vdW-DF2": 0.84}}, "charge_with_the_Fermi_level_at_mid_gap": {"HSE06": "0", "screened hybrid": "0", "r²SCAN+rVV10": "0", "rev-vdW-DF2": "0"}, "charges_stable_within_the_gap": {"HSE06": [0], "screened hybrid": [0]}, "charge_transition_levels": [], "agreement_of_the_methods": "HSE06, r²SCAN+rVV10 and rev-vdW-DF2 agree on the sign of the formation energy from the elements, and span 0.07 eV, or 8% of the largest. HSE06, screened hybrid, r²SCAN+rVV10 and rev-vdW-DF2 agree on its charge at mid-gap.", "states": [{"charge": 0, "method": "HSE06", "net_spin_μB": 0, "structure": "One Te lies 0.32 Å outwards from a site of Se, with 3 Hf at 2.89 Å.", "Bader_charges_e": ["Te -0.92"], "one_electron_levels_in_the_gap_eV": {"HSE06": [], "r²SCAN+rVV10 with spin–orbit coupling": []}, "nearest_atoms": ["Te 0.00 0.00 1.94", "Hf 0.00 -2.21 0.08", "Hf 1.92 1.10 0.08", "Hf -1.91 1.10 0.07", "Se 1.86 -1.08 -1.46", "Se 0.00 2.15 -1.47", "Se -1.86 -1.08 -1.46", "Se 1.91 -3.30 1.61", "Se 3.81 -0.01 1.61", "Se -1.90 3.30 1.60", "Se 1.90 3.30 1.61", "Se -1.91 -3.30 1.61", "Se -3.81 -0.01 1.61"]}], "run_times": ["r²SCAN+rVV10 single point in our DFT code (36 atoms): 17 s on 4 vCPUs (AMD EPYC).", "r²SCAN+rVV10 rough relaxations of the search, up to eight in turn, in our DFT code, 15 runs (36 atoms): 50 to 1,133 s each on 4 vCPUs (AMD EPYC, Intel Xeon).", "relaxations with a learned potential, and not DFT (36 atoms): 9 s on one shared H100.", "relaxations with the learned potential PET-MAD, and not DFT (36 atoms): 43 s on 16 vCPUs (Intel Xeon).", "r²SCAN+rVV10 single point in our DFT code, 3 runs (108 atoms): 53 to 183 s each on 16 vCPUs (AMD EPYC, Intel Xeon).", "r²SCAN+rVV10 relaxation in our DFT code, 8 runs (108 atoms): 102 to 421 s each on 16 vCPUs (AMD EPYC, Intel Xeon).", "HSE06 single point in our DFT code (108 atoms): 14 s on one H200.", "HSE06 relaxation in our DFT code (108 atoms): 262 s on 16 vCPUs (AMD EPYC 9R45).", "HSE06 relaxation in our DFT code, 2 runs (108 atoms): 27 to 32 s each on one H100.", "HSE06 search for a lower electronic state in our DFT code, in which at least one calculation stopped for want of memory (108 atoms): 2,433 s on 16 vCPUs (Intel Xeon).", "HSE06 search for a lower electronic state in our DFT code (108 atoms): 61 s on one H100.", "r²SCAN+rVV10 search for a lower electronic state in our DFT code (108 atoms): 317 s on 16 vCPUs (AMD EPYC).", "screened hybrid single point in our DFT code (108 atoms): 35 s on one H200.", "screened hybrid single point with a search for a lower electronic state in our DFT code (108 atoms): 59 s on one H100.", "rev-vdW-DF2 single point in our DFT code (108 atoms): 38 s on 16 vCPUs (AMD EPYC).", "rev-vdW-DF2 relaxation with a search for a lower electronic state in our DFT code (108 atoms): 205 s on 16 vCPUs (Intel Xeon).", "r²SCAN+rVV10 spin–orbit single point in our DFT code (108 atoms): 21 s on one H100.", "r²SCAN+rVV10 spin–orbit single point with a search for a lower electronic state in our DFT code (108 atoms): 29 s on one H100."]}